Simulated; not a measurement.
{"formula": "HfRuIrAl", "space_group": "F-43m", "property": "effective masses", "method": {"name": "r²SCAN without spin–orbit coupling or phonons, as the bare bands' conductivity masses, averaged over each edge's carriers at 300 K", "program": "The DFT code and BoltzTraP2 26.3.1", "known_error": "We have no test on the edges of a gap that may lie between d levels, whose masses depend strongly on the functional."}, "notes": ["The distance to the next band is the least at one k-point, among the states within 0.1 eV of the edge.", "Spin–orbit coupling on its heavy atoms can change the masses markedly.", "Spin–orbit coupling splits a degenerate valence top, and in our tests on nine cubic crystals made the holes' density-of-states mass 1.8 times lighter.", "The remaining notes are on the crystal's structure and ground state.", "The ground state's two gaps alone don't show whether spin–orbit coupling has inverted the bands.", "In an intermetallic compound, boride, carbide or silicide of a transition metal, the gap in r²SCAN can be too wide as well as too narrow."], "caution": "Some of these results are doubtful; see the notes after them.", "structure": {"cell": {"a": 6.249}, "sites": [["Hf", "4a", 0, 0, 0], ["Ru", "4c", 0.25, 0.25, 0.25], ["Ir", "4d", 0.75, 0.75, 0.75], ["Al", "4b", 0.5, 0.5, 0.5]], "relaxed_in": "r²SCAN", "starting_structure": "a calculated one from the Alexandria database"}, "values": {"electron_mass_mₑ": 0.28, "electron_density_of_states_mass_mₑ": 2.2, "effective_density_of_conduction_states_at_300_K_per_cm3": 8.3e+19, "conduction_bottom_at": "X", "distance_to_the_next_conduction_band_eV": 0.0, "hole_mass_mₑ": 0.15, "hole_density_of_states_mass_mₑ": 0.46, "effective_density_of_valence_states_at_300_K_per_cm3": 7.8e+18, "valence_top_at": "Γ", "distance_to_the_next_valence_band_eV": 0.0}, "ground_state": {"method": "r²SCAN", "program": "dft", "energy_above_hull_meV_per_atom": 0, "magnetic_order": "none"}, "notes_on_the_results": {"notes": ["Three bands meet at the valence top.", "The gap of these bands, 0.16 eV, is well under HSE06's with spin–orbit coupling, 0.49, but HSE06 can overstate the gaps of such compounds, so either may be the nearer."]}, "run_times": {"this_property": ["r²SCAN single point with band energies, 7 runs (4 atoms, 7×7×7 k-mesh): from 5 s (bands at 2 k-points) to 11 s (bands at 320 k-points) on 4 vCPUs (AMD EPYC), summing to 55 s.", "BoltzTraP2, band interpolation and Boltzmann transport (4 atoms, 5 bands, 625 irreducible k-points): 46 s on 4 vCPUs (AMD EPYC).", "Together these used 6.7 vCPU-minutes."]}}